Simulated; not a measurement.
{"subject": "Diffusion of N as an interstitial along the coincidence interface of IrAl(110) with Ta-terminated WC-type TaN(0001)", "series": ["Interstitials diffusing along the coincidence interface of IrAl(110) with Ta-terminated WC-type TaN(0001), in which the moving element changes", "Diffusion of N as an interstitial along interfaces of IrAl (CsCl type), in which the liner or cap changes"], "method": "Plane-wave PAW r²SCAN, at a cutoff of 570 eV, with no spin–orbit coupling, zero-point energy, tunnelling or entropy. The periodic cell has 220 sites and one defect, 9.9 Å from its images. Its size is fixed, as are the atoms at its second interface, 13.0 Å away through the IrAl and 11.1 Å on the other side. The perfect crystal's cell has 128 sites, and meshes that are about as dense. The perfect crystal's lowest form was also relaxed in r²SCAN in a cell of 432 sites. That changes its lowest energy by -0.23 eV in r²SCAN, and the segregation energies count from there. PBEsol and RPBE take r²SCAN's change. The perfect crystal's barriers are still the smaller cell's. A learned potential proposed the defect's forms and the hops between them, some of several atoms at once, from 4.5 Å into the IrAl, where heights are negative, to 1.0 Å beyond the interface. The guest wasn't tried on the sites of the TaN or inside that, where it may lie lower. An optimiser of ours then relaxed on r²SCAN's forces the forms that might be lowest, and the forms and saddles of the lowest routes, aiming at 0.03 eV/Å, on 4 k-points and with a Gaussian smearing of 0.25 eV. Those runs had no spin. Hops in which atoms pass from site to site in a ring round the cell, or that take an antisite about half its width from the rest of the defect, were left out. Each relaxed hop was traced from end to end, in steps that move no atom by more than about 1 Å, so a short one may have no points but its ends and its top. No frequencies were calculated. Each energy is a single point on 21 k-points, with a search for lower electronic states, extrapolated from a smearing of 0.15 eV. There the program solves a few k-points and interpolates to the rest, and the search's trials take a coarser mesh. The other methods are such single points on r²SCAN's deciding structures, on 21 k-points, scaled to their own volume of IrAl: PBEsol (480 eV, lengths × 0.9984) and RPBE (480 eV, lengths × 1.0128). Lengths, charges and moments are r²SCAN's. A route is a chain of hops that carries N on without end, at least partly along the named direction, and its migration barrier is its highest point over that defect's lowest form. Each migration barrier counts from the lowest state in its own cell, so where the interface binds the mover it can have a higher one than the crystal and still carry more.", "known_errors": "In random cases without a gap, a second search, twice as hard and on another potential, changed the easiest direction's value by 0.03 eV on average (2% of the mean value), and by over 0.1 eV in 4 of 32, and the other direction's by 0.02 eV on average (1% of the mean value), and by over 0.1 eV in 3 of 32. In tests, mostly of metals' grain boundaries, a new search in a cell of about twice the area changed the easiest direction's value by 0.15 eV on average (8% of the mean value), and by over 0.1 eV in 7 of 12, and the other direction's by 0.13 eV on average (6% of the mean value), and by over 0.1 eV in 3 of 11. One ordered boundary or interface at 0 K isn't a real one, which is more disordered and has many routes. Perfect IrAl is barely stable against vacancies, and in r²SCAN slightly unstable. ", "lab_check": "This sort missed its lab check, of activation energies along wires' interfaces. Differences between liners or caps were off by 0.39 eV, or 128% of their measured size. Real liners and caps are often amorphous, and ours are crystals.", "clean_interface": {"method": "r²SCAN", "surface_cells_of_wire_and_partner": [9, 16], "angle_between_their_shortest_lattice_vectors_deg": 5.9, "wire_strain_percent": 0, "partner_principal_strains_percent": [-0.4, -4.2], "wire_thickness_A": 13.0, "partner_thickness_A": 11.1, "wire_atoms_in_a_full_layer": 18, "wire_atoms_added_at_the_interface": 0, "wires_outer_layers": [{"atoms": 18, "spacing_from_the_partners_first_layer_A": 2.38}], "pairs_across_the_interface": {"Al-N": {"shortest_A": 3.87}, "Al-Ta": {"shortest_A": 2.74, "within_3.49_A": {"pairs_per_nm2": 24.5, "mean_A": 2.96}}, "Ir-N": {"shortest_A": 3.82}, "Ir-Ta": {"shortest_A": 2.73, "within_3.73_A": {"pairs_per_nm2": 27.2, "mean_A": 3.01}}}, "work_of_separation_J_m2": 4.76, "work_of_parting_one_layer_within_the_wire_J_m2": 3.9, "found_by": "learned potentials' searches over translations and the number of the wire's formula units, with the lowest forms relaxed in r²SCAN. The orientation and termination were chosen, and the interface was kept sharp."}, "in_the_perfect_crystal": [{"defect": "N as an interstitial", "searched": {"PET-MAD": {"starts": 23, "forms": 3, "paths": 97}, "r²SCAN": {"forms": 1, "paths": 4, "further_tops_looked_at": 15}}, "forms": [{"form": "A", "N": {"neighbours_A": {"Al": [1.83, 1.83], "Ir": [1.96, 1.96]}, "next_atom_beyond_those_A": 2.52, "Voronoi_volume_A3": 8.7, "Bader_charge_e": -1.81}, "over_the_lowest_form_eV": {"r²SCAN": 0.0}}], "main_hops": [{"hop": 1, "between_forms": ["A", "A"], "atoms_that_move_A": [["N", 3.25]], "N_at_the_top": {"neighbours_A": {"Al": [1.79, 1.79], "Ir": [2.03, 2.22, 2.26]}, "next_atom_beyond_those_A": 2.7, "Voronoi_volume_A3": 9.2, "Bader_charge_e": -1.75}, "top_over_its_two_ends_eV": {"r²SCAN": [0.48, 0.48]}, "top_over_the_lowest_form_eV": {"r²SCAN": 0.48}}], "lowest_route_in_any_direction": {"hops_in_a_repeat": 2, "repeat_A": 5.99, "highest_hop": 1, "migration_barrier_eV": {"r²SCAN": 0.48, "PBEsol": 0.49, "RPBE": 0.44}}}], "at_the_interface": [{"defect": "N as an interstitial", "searched": {"PET-MAD": {"starts": 224, "forms": 51, "paths": 282}, "r²SCAN": {"forms": 10, "paths": 9, "further_tops_looked_at": 21}}, "forms": [{"form": "A", "N": {"height_A": 0.04, "neighbours_A": {"Al": [1.87], "Ta": [2.03, 2.03, 2.1], "Ir": [2.09]}, "next_atom_beyond_those_A": 2.59, "Voronoi_volume_A3": 9.3}, "over_the_lowest_form_eV": {"r²SCAN": 0.0}}, {"form": "B", "N": {"height_A": 0.03, "neighbours_A": {"Al": [1.91], "Ta": [2.05, 2.05, 2.06], "Ir": [2.06]}, "next_atom_beyond_those_A": 2.51, "Voronoi_volume_A3": 9.2, "Bader_charge_e": -1.81}, "over_the_lowest_form_eV": {"r²SCAN": 0.13}}, {"form": "C", "N": {"height_A": 0.02, "neighbours_A": {"Al": [1.9], "Ta": [1.99, 2.03, 2.17], "Ir": [2.05]}, "next_atom_beyond_those_A": 2.67, "Voronoi_volume_A3": 9.6}, "over_the_lowest_form_eV": {"r²SCAN": 0.44}}, {"form": "D", "N": {"height_A": 0.06, "neighbours_A": {"Al": [1.8], "Ta": [1.99, 2.01, 2.18], "Ir": [2.22]}, "next_atom_beyond_those_A": 2.66, "Voronoi_volume_A3": 9.6}, "over_the_lowest_form_eV": {"r²SCAN": 0.71}}, {"form": "E", "N": {"height_A": 0.47, "neighbours_A": {"Al": [1.85], "Ta": [1.89, 1.97, 1.97]}, "next_atom_beyond_those_A": 2.7, "Voronoi_volume_A3": 10.1, "Bader_charge_e": -1.81}, "over_the_lowest_form_eV": {"r²SCAN": 1.06}}, {"form": "F", "N": {"height_A": 0.03, "neighbours_A": {"Al": [1.89, 2.42], "Ta": [2.05, 2.07, 2.12], "Ir": [2.09]}, "next_atom_beyond_those_A": 3.04, "Voronoi_volume_A3": 9.3, "Bader_charge_e": -1.92}, "over_the_lowest_form_eV": {"r²SCAN": 1.08}}, {"form": "G", "N": {"height_A": 0.46, "neighbours_A": {"Al": [1.86], "Ta": [1.91, 1.95, 1.99]}, "next_atom_beyond_those_A": 2.72, "Voronoi_volume_A3": 10.1, "Bader_charge_e": -1.81}, "over_the_lowest_form_eV": {"r²SCAN": 1.1}}], "main_hops": [{"hop": 1, "between_forms": ["A", "G"], "atoms_that_move_A": [["N", 1.66]], "N_at_the_top": {"height_A": 0.32, "neighbours_A": {"Al": [1.79], "Ta": [1.88, 1.91]}, "next_atom_beyond_those_A": 2.57, "Voronoi_volume_A3": 10.5, "Bader_charge_e": -1.76}, "top_over_its_two_ends_eV": {"r²SCAN": [1.63, 0.53]}, "top_over_the_lowest_form_eV": {"r²SCAN": 1.63}}, {"hop": 2, "between_forms": ["B", "E"], "atoms_that_move_A": [["N", 1.62]], "N_at_the_top": {"height_A": 0.22, "neighbours_A": {"Al": [1.8], "Ta": [1.9, 1.92]}, "next_atom_beyond_those_A": 2.57, "Voronoi_volume_A3": 10.3, "Bader_charge_e": -1.76}, "top_over_its_two_ends_eV": {"r²SCAN": [1.6, 0.67]}, "top_over_the_lowest_form_eV": {"r²SCAN": 1.73}}, {"hop": 3, "between_forms": ["F", "D"], "atoms_that_move_A": [["N", 1.94]], "N_at_the_top": {"height_A": 0.31, "neighbours_A": {"Al": [1.79], "Ta": [1.9, 1.9]}, "next_atom_beyond_those_A": 2.52, "Voronoi_volume_A3": 10.4, "Bader_charge_e": -1.78}, "top_over_its_two_ends_eV": {"r²SCAN": [0.66, 1.02]}, "top_over_the_lowest_form_eV": {"r²SCAN": 1.74}}, {"hop": 4, "between_forms": ["D", "C"], "atoms_that_move_A": [["N", 2.8]], "N_at_the_top": {"height_A": -0.09, "neighbours_A": {"Al": [1.88], "Ta": [1.97, 2.13], "Ir": [2.01]}, "next_atom_beyond_those_A": 2.46, "Voronoi_volume_A3": 10.1, "Bader_charge_e": -1.77}, "top_over_its_two_ends_eV": {"r²SCAN": [1.16, 1.44]}, "top_over_the_lowest_form_eV": {"r²SCAN": 1.87}}], "lowest_route_along_[001]": {"hops_in_a_repeat": 9, "repeat_A": {"[001]": 8.98, "[1-10]": 4.23}, "highest_hop": 4, "migration_barrier_eV": {"r²SCAN": 1.87, "PBEsol": 1.7, "RPBE": 1.64}}, "lowest_route_along_[1-10]": {"hops_in_a_repeat": 9, "repeat_A": {"[001]": 8.98, "[1-10]": 4.23}, "highest_hop": 4, "migration_barrier_eV": {"r²SCAN": 1.87, "PBEsol": 1.7, "RPBE": 1.64}}}], "result": {"in the perfect crystal": {"migration_barrier_eV": {"r²SCAN": 0.48, "PBEsol": 0.49, "RPBE": 0.44}}, "along [001]": {"migration_barrier_eV": {"r²SCAN": 1.87, "PBEsol": 1.7, "RPBE": 1.64}}, "along [1-10]": {"migration_barrier_eV": {"r²SCAN": 1.87, "PBEsol": 1.7, "RPBE": 1.64}}, "segregation_energy_eV_negative_if_bound": {"r²SCAN": -3.7, "PBEsol": -3.47, "RPBE": -3.22}, "easiest_top_over_the_lowest_state_in_the_perfect_crystal_eV": {"r²SCAN": -1.82, "PBEsol": -1.77, "RPBE": -1.58}, "easiest_direction_less_the_perfect_crystal_eV": {"r²SCAN": 1.39, "PBEsol": 1.21, "RPBE": 1.2}, "agreement": "The methods agree on the sign. In r²SCAN, PBEsol and RPBE the migration barrier is higher along the interface. They span 0.19 eV, or 14% of the largest.", "with_the_segregation_energy_counted": {"about": "That difference plus the segregation energy is the change in the activation energy of the flux that this defect carries, while it's dilute and in equilibrium with the perfect crystal. A strongly bound one soon fills its sites, and then gains less. Another defect may carry more.", "easiest_direction_less_the_perfect_crystal_eV": {"r²SCAN": -2.31, "PBEsol": -2.26, "RPBE": -2.03}, "agreement": "The methods agree on the sign. In r²SCAN, PBEsol and RPBE that flux has a lower activation energy along the interface. They span 0.28 eV, or 12% of the largest."}, "log10_rates": {"about": "The common logarithm of (kT/h) exp(−E/kT), per second, with that migration barrier as E. The prefactor is assumed, and entropies and correlation are left out, so it may be off by a few powers of ten. It's for a defect that is already there.", "at_100_C": {"easiest direction": {"r²SCAN": -12.4, "PBEsol": -10.1, "RPBE": -9.3, "spread": 3.1}, "perfect crystal": {"r²SCAN": 6.4, "PBEsol": 6.3, "RPBE": 6.9, "spread": 0.6}}, "at_400_C": {"easiest direction": {"r²SCAN": -0.9, "PBEsol": 0.4, "RPBE": 0.9, "spread": 1.8}, "perfect crystal": {"r²SCAN": 9.6, "PBEsol": 9.5, "RPBE": 9.9, "spread": 0.4}}}}, "structures": {"of": "N as an interstitial, at the interface, relaxed in r²SCAN", "cell_A": [[8.9807, 4.2335, 0.0], [-8.9807, 8.4671, 0.0], [-0.5475, 1.3397, 24.128]], "interface_at_z_A": 12.06, "symbols": "Ir Al Ir Al Ir Al Ir Al Ir Al Ir Al Ir Al Ir Al Ir Al N N N N N N N N N N N N N N N N Ta Ta Ta Ta Ta Ta Ta Ta Ta Ta Ta Ta Ta Ta Ta Ta Ir Al Ir Al Ir Al Ir Al Ir Al Ir Al Ir Al Ir Al Ir Al Ir Al Ir Al Ir Al Ir Al Ir Al Ir Al Ir Al Ir Al Ir Al Ir Al Ir Al Ir Al Ir Al Ir Al Ir Al Ir Al Ir Al Ir Al Ir Al Ir Al Ir Al Ir Al Ir Al Ir Al Ir Al Ir Al Ir Al Ir Al Ir Al Ir Al Ir Al Ir Al Ir Al Ir Al Ir Al Ir Al Ta Ta Ta Ta Ta Ta Ta Ta Ta Ta Ta Ta Ta Ta Ta Ta N N N N N N N N N N N N N N N N Ta Ta Ta Ta Ta Ta Ta Ta Ta Ta Ta Ta Ta Ta Ta Ta N N N N N N N N N N N N N N N N Ta Ta Ta Ta Ta Ta Ta Ta Ta Ta Ta Ta Ta Ta Ta Ta N", "lowest_form_A": [[-6.64, 8.97, 0.27], [3.87, 2.61, 0.28], [-3.8, 4.73, 0.18], [-2.27, 6.85, 0.22], [-3.69, 8.99, 0.25], [-2.15, 11.09, 0.26], [8.36, 4.71, 0.3], [0.87, 2.57, 0.29], [-0.78, 4.68, 0.17], [0.72, 6.83, 0.22], [-0.74, 9.01, 0.24], [0.79, 11.09, 0.25], [2.31, 4.66, 0.25], [3.76, 6.8, 0.23], [2.21, 8.99, 0.21], [-5.24, 6.85, 0.24], [5.35, 4.68, 0.31], [-2.18, 2.55, 0.26], [-1.95, 5.71, 20.5], [-3.05, 8.35, 20.5], [1.94, 2.75, 20.56], [0.83, 5.42, 20.51], [-0.24, 8.09, 20.49], [-1.38, 10.71, 20.54], [-4.21, 10.96, 20.55], [3.62, 5.14, 20.52], [2.54, 7.82, 20.5], [1.43, 10.46, 20.53], [6.43, 4.88, 20.53], [5.32, 7.54, 20.53], [-4.74, 5.98, 20.51], [-5.87, 8.61, 20.51], [0.28, 13.1, 20.53], [-0.87, 3.03, 20.56], [-3.43, 4.99, 21.98], [-4.5, 7.65, 21.97], [0.4, 1.99, 22.04], [-0.69, 4.71, 21.98], [-1.68, 7.38, 21.95], [-2.86, 9.98, 22.02], [-5.72, 10.21, 22.03], [2.09, 4.4, 21.99], [1.09, 7.09, 21.97], [-0.03, 9.74, 22.0], [4.91, 4.15, 22.01], [3.82, 6.78, 22.0], [2.78, 9.49, 21.99], [-7.35, 7.91, 21.99], [-1.23, 12.38, 22.0], [6.56, 6.49, 22.03], [2.31, 2.58, 2.43], [3.79, 4.71, 2.35], [-3.71, 6.84, 2.39], [-2.2, 8.95, 2.37], [-3.68, 11.06, 2.45], [6.8, 4.71, 2.39], [-0.7, 2.59, 2.4], [0.78, 4.7, 2.3], [-0.73, 6.82, 2.36], [0.78, 8.95, 2.34], [-0.7, 11.07, 2.45], [-8.17, 8.95, 2.4], [2.27, 6.82, 2.36], [3.76, 8.94, 2.32], [-6.7, 6.84, 2.42], [-5.18, 8.95, 2.39], [5.27, 6.83, 2.38], [-2.23, 4.7, 2.3], [2.28, 4.71, 4.48], [3.78, 6.83, 4.47], [-3.7, 8.94, 4.52], [-2.2, 11.07, 4.53], [5.28, 4.72, 4.51], [-2.2, 2.6, 4.48], [-0.71, 4.71, 4.47], [0.79, 6.83, 4.46], [-0.71, 8.94, 4.5], [0.79, 11.07, 4.52], [8.28, 4.72, 4.53], [0.79, 2.6, 4.5], [2.29, 8.95, 4.48], [-5.2, 6.83, 4.5], [-6.69, 8.95, 4.53], [3.79, 2.6, 4.52], [-3.7, 4.72, 4.47], [-2.21, 6.83, 4.47], [2.29, 6.83, 6.57], [3.79, 8.95, 6.59], [-3.71, 11.07, 6.63], [6.77, 4.72, 6.63], [5.28, 6.84, 6.59], [-2.2, 4.72, 6.58], [-0.7, 6.84, 6.57], [0.8, 8.95, 6.59], [-0.71, 11.07, 6.64], [-8.2, 8.95, 6.64], [-0.71, 2.6, 6.61], [0.79, 4.72, 6.58], [-6.7, 6.83, 6.62], [-5.21, 8.95, 6.63], [2.28, 2.6, 6.62], [3.78, 4.72, 6.61], [-3.7, 6.84, 6.59], [-2.21, 8.95, 6.61], [2.31, 8.94, 8.68], [-5.21, 6.83, 8.75], [5.26, 4.74, 8.72], [-2.2, 2.61, 8.74], [-3.68, 4.72, 8.67], [-2.17, 6.84, 8.68], [-0.68, 8.95, 8.67], [0.77, 11.07, 8.8], [8.25, 4.71, 8.75], [0.77, 2.61, 8.76], [-0.69, 4.73, 8.66], [0.82, 6.84, 8.7], [-6.73, 8.95, 8.73], [3.75, 2.6, 8.78], [2.28, 4.74, 8.69], [3.8, 6.85, 8.72], [-3.72, 8.95, 8.71], [-2.25, 11.08, 8.8], [-6.72, 6.8, 10.86], [-5.29, 8.96, 10.85], [5.3, 6.9, 10.87], [-2.13, 4.74, 10.85], [-3.61, 6.76, 10.72], [-2.13, 8.99, 10.7], [-0.8, 11.04, 10.95], [-8.26, 8.97, 10.9], [-0.74, 2.67, 10.88], [0.79, 4.76, 10.87], [-0.63, 6.84, 10.79], [0.87, 8.92, 10.82], [2.19, 2.67, 10.9], [3.74, 4.76, 10.88], [2.36, 6.88, 10.86], [3.86, 8.97, 10.83], [-3.85, 11.14, 10.9], [6.7, 4.75, 10.9], [-3.52, 4.94, 13.24], [-4.61, 7.6, 13.31], [0.52, 2.07, 13.24], [-0.66, 4.7, 13.25], [-1.81, 7.28, 13.29], [-2.88, 10.0, 13.25], [-5.67, 10.3, 13.26], [2.19, 4.47, 13.26], [0.98, 7.01, 13.21], [-0.1, 9.74, 13.27], [5.04, 4.2, 13.28], [3.83, 6.76, 13.22], [2.67, 9.41, 13.25], [-7.34, 7.88, 13.28], [-1.13, 12.41, 13.3], [6.68, 6.53, 13.23], [-1.98, 5.66, 14.74], [-3.1, 8.32, 14.75], [1.99, 2.78, 14.72], [0.84, 5.41, 14.73], [-0.29, 8.04, 14.71], [-1.39, 10.72, 14.73], [-4.18, 10.99, 14.72], [3.67, 5.16, 14.74], [2.51, 7.77, 14.7], [1.4, 10.45, 14.73], [6.49, 4.9, 14.75], [5.33, 7.52, 14.7], [-4.8, 5.92, 14.73], [-5.88, 8.61, 14.76], [-8.67, 8.88, 14.76], [-0.82, 3.03, 14.71], [-3.46, 4.96, 16.16], [-4.58, 7.61, 16.19], [0.48, 2.07, 16.18], [-0.65, 4.7, 16.16], [-1.78, 7.35, 16.18], [-2.89, 10.01, 16.18], [-5.69, 10.27, 16.18], [2.16, 4.44, 16.17], [1.03, 7.08, 16.16], [-0.09, 9.73, 16.17], [4.97, 4.18, 16.18], [3.84, 6.82, 16.16], [2.71, 9.46, 16.16], [-7.38, 7.89, 16.19], [-1.2, 12.39, 16.19], [6.65, 6.56, 16.17], [-1.96, 5.68, 17.62], [-3.08, 8.33, 17.62], [1.97, 2.77, 17.64], [0.84, 5.41, 17.62], [-0.27, 8.07, 17.62], [-1.4, 10.71, 17.63], [-4.2, 10.98, 17.64], [3.65, 5.15, 17.63], [2.53, 7.8, 17.61], [1.41, 10.45, 17.62], [6.46, 4.89, 17.64], [5.33, 7.53, 17.62], [-4.77, 5.94, 17.62], [-5.89, 8.6, 17.64], [-8.69, 8.86, 17.64], [-0.84, 3.03, 17.63], [-3.45, 4.97, 19.07], [-4.57, 7.63, 19.08], [0.47, 2.06, 19.1], [-0.65, 4.7, 19.08], [-1.76, 7.36, 19.06], [-2.89, 10.01, 19.09], [-5.7, 10.27, 19.1], [2.15, 4.44, 19.08], [1.04, 7.09, 19.07], [-0.08, 9.74, 19.08], [4.96, 4.18, 19.1], [3.84, 6.82, 19.08], [2.73, 9.48, 19.07], [-7.38, 7.89, 19.09], [-1.21, 12.38, 19.1], [6.64, 6.56, 19.09], [-3.12, 8.26, 12.1]], "top_of_the_easiest_route_A": [[-6.64, 8.97, 0.27], [3.87, 2.61, 0.28], [-3.8, 4.73, 0.18], [-2.27, 6.85, 0.22], [-3.69, 8.99, 0.25], [-2.15, 11.09, 0.26], [8.36, 4.71, 0.3], [0.87, 2.57, 0.29], [-0.78, 4.68, 0.17], [0.72, 6.83, 0.22], [-0.74, 9.01, 0.24], [0.79, 11.09, 0.25], [2.31, 4.66, 0.25], [3.76, 6.8, 0.23], [2.21, 8.99, 0.21], [-5.24, 6.85, 0.24], [5.35, 4.68, 0.31], [-2.18, 2.55, 0.26], [-1.95, 5.71, 20.5], [-3.05, 8.35, 20.5], [1.94, 2.75, 20.56], [0.83, 5.42, 20.51], [-0.24, 8.09, 20.49], [-1.38, 10.71, 20.54], [-4.21, 10.96, 20.55], [3.62, 5.14, 20.52], [2.54, 7.82, 20.5], [1.43, 10.46, 20.53], [6.43, 4.88, 20.53], [5.32, 7.54, 20.53], [-4.74, 5.98, 20.51], [-5.87, 8.61, 20.51], [0.28, 13.1, 20.53], [-0.87, 3.03, 20.56], [-3.43, 4.99, 21.98], [-4.5, 7.65, 21.97], [0.4, 1.99, 22.04], [-0.69, 4.71, 21.98], [-1.68, 7.38, 21.95], [-2.86, 9.98, 22.02], [-5.72, 10.21, 22.03], [2.09, 4.4, 21.99], [1.09, 7.09, 21.97], [-0.03, 9.74, 22.0], [4.91, 4.15, 22.01], [3.82, 6.78, 22.0], [2.78, 9.49, 21.99], [-7.35, 7.91, 21.99], [-1.23, 12.38, 22.0], [6.56, 6.49, 22.03], [2.3, 2.56, 2.43], [3.78, 4.68, 2.35], [-3.72, 6.81, 2.39], [-2.21, 8.93, 2.37], [-3.68, 11.03, 2.45], [6.79, 4.69, 2.39], [-0.7, 2.56, 2.4], [0.77, 4.68, 2.3], [-0.73, 6.8, 2.36], [0.77, 8.92, 2.35], [-0.7, 11.04, 2.45], [-8.18, 8.92, 2.4], [2.26, 6.8, 2.36], [3.75, 8.91, 2.32], [-6.7, 6.82, 2.42], [-5.19, 8.93, 2.39], [5.27, 6.8, 2.38], [-2.24, 4.68, 2.3], [2.27, 4.68, 4.48], [3.76, 6.79, 4.47], [-3.71, 8.9, 4.52], [-2.21, 11.02, 4.53], [5.26, 4.67, 4.5], [-2.22, 2.56, 4.48], [-0.72, 4.67, 4.46], [0.77, 6.79, 4.46], [-0.72, 8.9, 4.51], [0.78, 11.02, 4.53], [8.26, 4.67, 4.53], [0.78, 2.56, 4.5], [2.27, 8.9, 4.49], [-5.22, 6.78, 4.5], [-6.71, 8.9, 4.53], [3.77, 2.55, 4.51], [-3.72, 4.67, 4.47], [-2.22, 6.78, 4.47], [2.27, 6.78, 6.58], [3.77, 8.89, 6.59], [-3.74, 11.01, 6.62], [6.74, 4.65, 6.62], [5.26, 6.77, 6.58], [-2.21, 4.65, 6.57], [-0.72, 6.78, 6.58], [0.77, 8.9, 6.63], [-0.73, 11.0, 6.65], [-8.22, 8.88, 6.64], [-0.73, 2.53, 6.6], [0.77, 4.66, 6.58], [-6.72, 6.77, 6.63], [-5.22, 8.88, 6.62], [2.26, 2.54, 6.61], [3.75, 4.66, 6.59], [-3.71, 6.77, 6.59], [-2.22, 8.89, 6.62], [2.28, 8.87, 8.7], [-5.17, 6.74, 8.74], [5.22, 4.67, 8.7], [-2.22, 2.53, 8.73], [-3.69, 4.63, 8.66], [-2.2, 6.76, 8.72], [-0.74, 8.88, 8.72], [0.76, 10.97, 8.87], [8.2, 4.63, 8.74], [0.75, 2.54, 8.73], [-0.71, 4.64, 8.66], [0.78, 6.78, 8.71], [-6.74, 8.86, 8.73], [3.71, 2.53, 8.76], [2.26, 4.66, 8.68], [3.77, 6.77, 8.71], [-3.75, 8.87, 8.71], [-2.32, 10.98, 8.75], [-6.45, 6.61, 10.86], [-5.24, 8.85, 10.86], [5.28, 6.79, 10.86], [-2.15, 4.65, 10.85], [-3.6, 6.7, 10.82], [-2.28, 8.8, 10.86], [-1.11, 10.95, 10.92], [-8.23, 8.96, 10.74], [-0.77, 2.54, 10.88], [0.76, 4.67, 10.86], [-0.65, 6.75, 10.82], [0.83, 8.86, 10.85], [2.15, 2.57, 10.89], [3.7, 4.67, 10.88], [2.32, 6.77, 10.84], [3.89, 8.83, 10.83], [-3.92, 11.02, 10.9], [6.61, 4.67, 10.88], [-3.49, 4.94, 13.24], [-4.55, 7.6, 13.26], [0.54, 2.13, 13.24], [-0.66, 4.71, 13.25], [-1.83, 7.31, 13.22], [-2.85, 10.04, 13.27], [-5.63, 10.3, 13.26], [2.19, 4.48, 13.26], [0.95, 7.04, 13.2], [-0.09, 9.78, 13.27], [5.02, 4.22, 13.28], [3.82, 6.78, 13.21], [2.68, 9.47, 13.24], [-7.25, 7.94, 13.34], [-1.17, 12.42, 13.34], [6.68, 6.53, 13.24], [-1.98, 5.68, 14.71], [-3.07, 8.36, 14.73], [2.0, 2.81, 14.73], [0.84, 5.44, 14.72], [-0.29, 8.09, 14.69], [-1.39, 10.76, 14.76], [-4.18, 11.02, 14.74], [3.66, 5.18, 14.74], [2.52, 7.8, 14.69], [1.42, 10.49, 14.74], [6.48, 4.93, 14.77], [5.33, 7.53, 14.7], [-4.78, 5.96, 14.72], [-5.83, 8.65, 14.78], [-8.65, 8.89, 14.77], [-0.82, 3.04, 14.72], [-3.46, 4.98, 16.16], [-4.56, 7.64, 16.18], [0.49, 2.09, 16.18], [-0.65, 4.72, 16.16], [-1.76, 7.37, 16.15], [-2.88, 10.02, 16.18], [-5.68, 10.29, 16.19], [2.16, 4.46, 16.17], [1.03, 7.11, 16.15], [-0.08, 9.76, 16.17], [4.97, 4.2, 16.19], [3.84, 6.84, 16.16], [2.72, 9.48, 16.16], [-7.36, 7.91, 16.2], [-1.19, 12.41, 16.2], [6.65, 6.58, 16.17], [-1.96, 5.69, 17.61], [-3.07, 8.35, 17.62], [1.97, 2.79, 17.64], [0.84, 5.43, 17.62], [-0.27, 8.08, 17.61], [-1.39, 10.73, 17.64], [-4.2, 10.99, 17.64], [3.65, 5.16, 17.63], [2.53, 7.81, 17.61], [1.42, 10.46, 17.63], [6.46, 4.9, 17.65], [5.34, 7.54, 17.62], [-4.76, 5.96, 17.62], [-5.87, 8.61, 17.64], [-8.69, 8.88, 17.64], [-0.84, 3.05, 17.63], [-3.45, 4.98, 19.07], [-4.56, 7.63, 19.08], [0.47, 2.07, 19.1], [-0.65, 4.71, 19.08], [-1.76, 7.37, 19.06], [-2.88, 10.01, 19.09], [-5.7, 10.27, 19.1], [2.15, 4.45, 19.08], [1.04, 7.1, 19.06], [-0.07, 9.75, 19.08], [4.96, 4.18, 19.1], [3.84, 6.83, 19.08], [2.73, 9.48, 19.07], [-7.38, 7.9, 19.09], [-1.21, 12.39, 19.1], [6.64, 6.57, 19.09], [0.36, 11.83, 11.97]]}, "run_times": ["search for forms and paths on the learned potential PET-MAD (221 atoms): 3,616 s on 16 vCPUs (Intel Xeon).", "r²SCAN relaxations of forms, paths and saddles in the DFT code, 15 runs (221 atoms): 21 to 160 s each on one H100.", "force constants on the learned potential PET-MAD, from which DFT's optimiser starts, 8 runs (221 atoms): 56 to 213 s each on 8 vCPUs (AMD EPYC, Intel Xeon).", "search for forms and paths on the learned potential PET-MAD, 18 runs (129 to 221 atoms): 2 to 1,736 s each on 8 vCPUs (AMD EPYC, Intel Xeon).", "r²SCAN single point, with a search for lower electronic states, in the DFT code, 16 runs (129 to 433 atoms): 44 to 104 s each on one H100.", "PBEsol stresses of the perfect crystal, for its lattice, in the DFT code (2 atoms): 8 s on 16 vCPUs (AMD EPYC).", "PBEsol single point, with a search for lower electronic states, in the DFT code, 4 runs (129 to 221 atoms): 26 to 44 s each on one H100.", "RPBE stresses of the perfect crystal, for its lattice, in the DFT code (2 atoms): 8 s on 16 vCPUs (AMD EPYC).", "RPBE single point, with a search for lower electronic states, in the DFT code, 4 runs (129 to 221 atoms): 22 to 51 s each on one H100.", "r²SCAN single point, with a search for lower electronic states, in the DFT code (220 atoms): 68 s on one H200.", "PBEsol single point, with a search for lower electronic states, in the DFT code, 2 runs (128 to 220 atoms): 20 to 36 s each on one H200.", "RPBE single point, with a search for lower electronic states, in the DFT code, 2 runs (128 to 220 atoms): 28 to 39 s each on one H200.", "r²SCAN relaxations of forms, paths and saddles in the DFT code, 11 runs (129 atoms): 110 to 6,725 s each on 8 vCPUs (AMD EPYC, Intel Xeon).", "r²SCAN single point, with a search for lower electronic states, in the DFT code (128 atoms): 322 s on 16 vCPUs (AMD EPYC).", "r²SCAN relaxation (129 atoms): 126 s on 8 vCPUs (AMD EPYC).", "r²SCAN relaxation (433 atoms): 57 s on one H100."]}